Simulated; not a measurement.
{"formula": "Ba2SrCaSe4", "space_group": "P2/m", "property": "surface energy and band edges", "of": {"face": "(1 0 -1)", "terminations": ["BaCaSe2, with Se at 3.06 Å beneath it as cut", "Se, with BaSr at 0.11 Å beneath it as cut"]}, "method": {"name": "r²SCAN+rVV10 on a slab, with HSE06 for the band edges that are marked so", "program": "dft", "known_error": "In our tests on ten faces, ionisation energies were on average 0.4 eV off in HSE06 and 0.8 in r²SCAN, and up to 1.1 and 1.7 too low (MgO), and seven faces' affinities 0.3 and 0.4 eV off on average, and up to 0.9 and 1.2; the surface energy is untested."}, "notes": ["The cut breaks 5.0 Ba–Se (3.23 to 3.29 Å), 2.5 Ca–Se (3.06 Å) and 2.5 Sr–Se (3.12 Å) bonds per nm², for the two new faces together.", "The slab's two sides differ, so its energy and stress are their means, and any pair of numbers is in the order of the terminations.", "The slab is bare and stoichiometric. A learned potential (PET-OMat) chose its cut and starting positions, from which r²SCAN+rVV10 relaxed it, with its middle held. A reconstruction may have been missed.", "The remaining notes are on the crystal's structure and ground state.", "The gap in r²SCAN+rVV10 is typically 20 to 30% too narrow, by our tests."], "values": {"mean_surface_energy_J_per_m2": 0.47, "ionisation_energy_eV": [4.83, 4.49], "electron_affinity_eV": [2.56, 2.22], "ionisation_energy_hse06_eV": [5.09, 4.75], "electron_affinity_hse06_eV": [2.33, 1.99], "mean_tensile_surface_stress_averaged_over_directions_N_per_m": 0.8, "outer_atoms_move_out_from_slab_middle_A": [{"Se": 0.03, "Ca": -0.2, "Ba": 0.05}, {"Se": -0.04}]}, "structure": {"cell": {"a": 7.763, "b": 4.484, "c": 7.786, "beta": 109.41}, "sites": [["Ba", "1a", 0, 0, 0], ["Ba", "1e", 0.5, 0.5, 0], ["Sr", "1f", 0, 0.5, 0.5], ["Ca", "1g", 0.5, 0, 0.5], ["Se", "2m", 0.2496, 0, 0.7316], ["Se", "2n", 0.2628, 0.5, 0.2718]], "relaxed_in": "r²SCAN+rVV10", "starting_structure": "a calculated one from the Alexandria database", "slab": {"atoms": 24, "thickness_A": 19.0, "surface_cell": {"a": 4.48, "b": 8.98, "gamma": 90.0}}}, "ground_state": {"method": "r²SCAN+rVV10", "program": "dft", "energy_above_hull_meV_per_atom": 31, "magnetic_order": "none"}, "run_times": {"this_property": ["The learned potential PET-OMat, first guess at the structure, which DFT may not use (8 atoms): 12 s on 4 vCPUs (AMD EPYC).", "The learned potential PET-OMat, screening and relaxations of candidate slabs, 3 runs (at most 128 atoms): from 34 s (1 face) to 3.3 min (14 faces) on 16 vCPUs, summing to 4.5 min.", "r²SCAN+rVV10 relaxation in a fixed cell, 8 runs (cell with vacuum): from 13 s (16 atoms, 8 k-points, 4 steps) to 3.5 min (80 atoms, 4 k-points, 4 steps) on 16 vCPUs, summing to 7.9 min.", "r²SCAN+rVV10 single point, 12 runs: from 11 s (32 atoms, 4 k-points, cell with vacuum) to 87 s (80 atoms, 6 k-points, cell with vacuum) on 16 vCPUs, summing to 7.2 min.", "r²SCAN+rVV10 single point, 4 runs: from 9 s (8 atoms, 60 k-points) to 26 s (16 atoms, 15 k-points, cell with vacuum) on 4 vCPUs (AMD EPYC), summing to 60 s.", "r²SCAN+rVV10 single point with band energies, 4 runs (cell with vacuum): from 45 s (24 atoms, 15 k-points, bands at 26 k-points) to 4.5 min (80 atoms, 6 k-points, bands at 14 k-points) on 16 vCPUs (AMD EPYC), summing to 11 min.", "r²SCAN+rVV10 single point with band energies (8 atoms, 45 k-points, bands at 1 k-point): 6 s on 4 vCPUs (AMD EPYC).", "HSE06 single point with band energies (8 atoms, 45 k-points, bands at 3 k-points): 15 s on 16 vCPUs (AMD EPYC).", "HSE06 single point, 4 runs (cell with vacuum): from 34 s (16 atoms, 6 k-points) to 97 s (48 atoms, 2 k-points) on 16 vCPUs, summing to 5.2 min.", "Together these used 9.6 vCPU-hours.", "These runs were for 4 cuts of its faces together."]}}